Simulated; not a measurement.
{"formula": "Tl3TmSb2Se6", "space_group": "C2/m", "property": "refractive index and optical absorption", "method": {"name": "r²SCAN+rVV10 by independent particles, moved to HSE06's gap, without excitons, local fields, phonons or spin–orbit coupling", "program": "our DFT code", "known_error": "We have no test with 4f electrons held in the core, and in our tests on 54 other crystals with direct gaps over 1.2 eV, it missed the refractive index measured below the gap by 3% on average."}, "notes": ["If p, d or f levels of Tl and Sb form a band edge, spin–orbit coupling mixes them, which can brighten a weak or forbidden transition, though not one that parity forbids, and can shrink the spread between polarisations. The 4f electrons of Tm are held in the core, so every transition from or to them is missing, and the real crystal can absorb light below these onsets.", "The onsets share the error of HSE06's gap. In our tests on 56 compounds of Tl, Pb or Bi, HSE06 without spin–orbit coupling missed the measured gap by 0.5 eV on average, and was usually too wide.", "Coordinates of k are in the reciprocal axes of the conventional cell.", "The remaining notes are on the crystal's structure and ground state.", "Tm is calculated as trivalent, with its 4f electrons held in the core, so their moment and levels are left out. Its PAW file is pslibrary's, regenerated with an added f projector that was set by agreement with VASP.", "Tm's empty 4f level may really lie below the conduction band, and narrow the gap.", "Without spin–orbit coupling, a narrow gap in r²SCAN+rVV10 of a compound of Sb, Te, Hg or Tl can be too wide as well as too narrow.", "With spin–orbit coupling a gap in r²SCAN+rVV10 is usually too narrow, so it needn't be nearer the real one than the gap without.", "The ground state's values with spin–orbit coupling are our DFT code's without it, plus the changes that VASP finds in r²SCAN, since our DFT code can't add it with our PAW files that hold 4f electrons in the core."], "caution": "Some of these results are doubtful; see the notes after them.", "structure": {"cell": {"a": 7.169, "b": 12.42, "c": 7.945, "beta": 107.49}, "sites": [["Tl", "2a", 0, 0, 0], ["Tl", "4g", 0, 0.3336, 0], ["Tm", "2d", 0, 0.5, 0.5], ["Sb", "4h", 0, 0.1666, 0.5], ["Se", "4i", 0.2407, 0, 0.7072], ["Se", "8j", 0.2335, 0.3359, 0.7082]], "relaxed_in": "r²SCAN+rVV10", "starting_structure": "a calculated one from the Alexandria database"}, "values": {"refractive_index_at_long_wavelengths": 3.72, "electronic_permittivity": 13.8, "refractive_index_at_589_nm": 4.99, "refractive_index_at_589_nm_by_polarisation": {"at 9° from c": 4.96, "nearly perpendicular to the bc plane": 4.96, "along b": 5.07}, "birefringence_at_long_wavelengths": 0.074, "birefringence_at_589_nm": 0.114, "abbe_number": null, "onset_of_direct_absorption_at_1_per_μm_eV": 1.57, "onset_above_band_gap_eV": 0.52, "onset_of_direct_absorption_at_10_per_μm_eV": 1.88, "direct_absorption_at_589_nm_per_μm": 18, "efficiency_of_an_ideal_solar_cell_0.5_μm_thick_by_direct_absorption_percent": 19.3}, "ground_state": {"method": "r²SCAN+rVV10", "program": "our DFT code", "energy_above_hull_meV_per_atom": 4, "magnetic_order_without_4f_moments": "none"}, "notes_on_the_results": {"notes": ["Every transition is moved up by 0.26 eV, which makes the least direct gap 1.26 eV, as in HSE06. The band gap in HSE06 is 1.06 eV, and without phonons nothing is absorbed between the two.", "The transition across r²SCAN+rVV10's least direct gap, at the zone-boundary point k = (0, 1, 0), is forbidden or nearly so: its Kane energy 2|p|²/m is under 0.01 eV. The first transition at that point whose mean Kane energy is 1 eV or more lies 0.18 eV higher.", "Direct absorption that is under 1 per μm, but can still matter in a thick piece, begins at the least direct gap of 1.26 eV.", "Some polarisation reaches 1 per μm at 1.48 eV, and at 1.63 eV all of them do, a spread of 0.15 eV. The first polarisation lies at 6° from a and the last nearly perpendicular to the ab plane, 89° apart.", "Up to 8 eV, the mean ε₂, smoothed by 0.1 eV, has a peak of 24 at 3.1 eV.", "Light of 589 nm lies above the direct gap, so the index there is the real part of a complex one, which we haven't tested and which can change fast with the wavelength. The mean index rises by 0.0562 from 656 to 486 nm, for an Abbe number of 71.4, which doesn't count, since the crystal absorbs at or near those wavelengths.", "Sunlight (AM1.5G) offers 45.4 mA/cm² above the band gap of 1.06 eV, of which a film 500 nm thick on a mirror, with no reflection at its front, absorbs 27.9 by direct transitions. With only the radiative loss of a perfect absorber with that gap, a film's efficiency would be 19.3%.", "Spin–orbit coupling, which is left out, narrows the least direct gap by an estimated 0.15 eV, and may move the onsets by as much.", "The remaining notes are on the crystal's structure and ground state.", "The ground state's band edges weren't searched for again with spin–orbit coupling, so its gap with that may be too wide."]}, "run_times": {"this_property": ["Our DFT code, HSE06 single point with band energies (12 atoms, 48 k-points, bands at 5 k-points): 5.3 min on 16 vCPUs (Intel Xeon).", "Our DFT code, r²SCAN+rVV10 single point with independent-particle optics (12 atoms, 60 k-points, 30-point k-mesh for the optics, 154 bands, k·p interpolation between the k-points): 3.4 min on 4 vCPUs (Intel Xeon).", "Our DFT code, r²SCAN+rVV10 single point with independent-particle optics (12 atoms, 60 k-points, 1 k-point for the optics, 24 empty bands): 45 s on 4 vCPUs (Intel Xeon).", "Together these used 1.7 vCPU-hours."]}}